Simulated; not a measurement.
{"formula": "Na3Np2VN6", "space_group": "C2/m", "property": "refractive index and optical absorption", "method": {"name": "r²SCAN by independent particles, moved to HSE06's gap, without excitons, local fields, phonons or spin–orbit coupling", "program": "dft", "known_error": "We have no test on magnets, and in our tests on 54 other crystals with direct gaps over 1.2 eV, it missed the refractive index measured below the gap by 3% on average."}, "notes": ["Spin–orbit coupling, which is left out, splits a partly filled f shell, and may change the gap and this spectrum markedly.", "HSE06 can open a false gap in a magnetic chalcogenide, pnictide or intermetallic compound of V, Cr, Fe, Co or Ni that is really a metal, or make a real gap far too wide: in one of our tests three times the measured one.", "The onsets share the error of HSE06's gap. We have no test on such magnets, and in our tests on four magnetic dioxides of actinides HSE06 missed the measured gap by 0.3 eV on average.", "Coordinates of k are in the reciprocal axes of the conventional cell.", "The remaining notes are on the crystal's structure and ground state.", "A partly filled 5f shell has several states in r²SCAN, and a calculation can end in one that is up to 0.1 eV per atom above the lowest, with another gap and another ranking of the magnetic orders. In our tests, r²SCAN's volumes for metals with moments on uranium, plutonium or americium ran from 6% too small to 15% too large.", "The ground state's moments on neptunium are the spins alone, without the orbital moments that spin–orbit coupling brings. The real moments on neptunium, and their order, may be quite different, and in many such metals they vanish.", "r²SCAN puts the filled 5f levels of neptunium too high and the empty ones too low, so the real gap may be much wider than r²SCAN's.", "The ground state's two gaps alone don't show whether spin–orbit coupling has inverted the bands.", "r²SCAN can choose the wrong magnetic order, or give one to a crystal that really has none."], "caution": "Some of these results are doubtful; see the notes after them.", "values": {"refractive_index_at_long_wavelengths": 3.23, "electronic_permittivity": 10.9, "refractive_index_at_589_nm": 1.7, "refractive_index_at_589_nm_by_polarisation": {"along a": 1.37, "along b": 1.37, "perpendicular to the ab plane": 2.36}, "birefringence_at_long_wavelengths": 1.432, "birefringence_at_589_nm": 0.987, "abbe_number": null, "onset_of_direct_absorption_at_1_per_μm_eV": 1.45, "onset_above_band_gap_eV": 0.04, "onset_of_direct_absorption_at_10_per_μm_eV": 1.48, "direct_absorption_at_589_nm_per_μm": 36, "efficiency_of_an_ideal_solar_cell_0.5_μm_thick_by_direct_absorption_percent": 31.5}, "structure": {"cell": {"a": 5.699, "b": 9.882, "c": 5.912, "beta": 108.52}, "sites": [["Na", "2a", 0, 0, 0], ["Na", "4g", 0, 0.3406, 0], ["Np", "4h", 0, 0.1668, 0.5], ["V", "2d", 0, 0.5, 0.5], ["N", "4i", 0.2339, 0, 0.6873], ["N", "8j", 0.226, 0.3361, 0.6874]], "relaxed_in": "r²SCAN", "starting_structure": "a calculated one from the Alexandria database"}, "ground_state": {"method": "r²SCAN", "program": "dft", "energy_above_hull_meV_per_atom": null, "magnetic_order": "ferromagnetic", "kind_of_order_is_decided_in_this_method": false}, "notes_on_the_results": {"notes": ["Every transition is moved up by 1.10 eV, which makes the least direct gap 1.45 eV, as in HSE06. The band gap in HSE06 is 1.41 eV, and without phonons nothing is absorbed between the two.", "The transition across r²SCAN's least direct gap, at a point near k = (0.02, 0.38, −0.06), is forbidden or nearly so: its Kane energy 2|p|²/m is under 0.01 eV. No transition at that point up to 3.0 eV higher has a mean Kane energy of 1 eV. But absorption is strong just above that gap, so the transition across the least direct gap doesn't describe the edge.", "Up to 8 eV, the mean ε₂, smoothed by 0.1 eV, has peaks of 23 at 1.7 eV, 7.6 at 4.6 eV and 7.6 at 6.3 eV.", "Light of 589 nm lies above the direct gap, so the index there is the real part of a complex one, which we haven't tested and which can change fast with the wavelength. The mean index doesn't rise from 656 nm to 486, where it is 2.48 and 2.30, so it has no Abbe number.", "The mean indices, the absorption, its onsets and the efficiency are from n and k averaged over the three principal polarisations, whose permittivities are the eigenvalues of the complex tensor. The electronic permittivity is the mean of those eigenvalues in the static limit, and so needn't be the mean index squared. At 589 nm the three polarisations have indices of 1.37, 1.37 and 2.36, and coefficients 4πk/λ of 54, 53 and 0.34 per μm. Where the polarisations differ much, a real film or powder can be far from their mean, depending on its grains' size and orientation. Strong transitions at lower photon energies push at least one polarisation's ε₁ near or below zero there. Local fields and those transitions' lifetimes would move and weaken that resonance, so the values at this wavelength are only rough.", "Sunlight (AM1.5G) offers 32.5 mA/cm² above the band gap of 1.41 eV, of which a film 500 nm thick on a mirror, with no reflection at its front, absorbs 30.8. With only the radiative loss of a perfect absorber with that gap, a film's efficiency would be 31.5%. That is as uncertain as the absorption near the edge.", "The shift exceeds the gap that it corrects, so the strength of the absorption near the edge is uncertain. Where that absorption is strong, the index is uncertain too, even at long wavelengths. In a magnet one shift for all transitions is crude, and those within an ion's own shell, which colour many such crystals, are missing. With Np, spin–orbit coupling could lower the edge by anything from almost nothing to about 1.2 eV, and no value from this spectrum is corrected for that. If p, d or f levels of Np form a band edge, spin–orbit coupling mixes them, which can brighten a weak or forbidden transition, though not one that parity forbids. r²SCAN misplaces the f levels of Np, so the transitions from or to them are unreliable.", "The remaining notes are on the crystal's structure and ground state.", "The magnetic order is undecided, since the lowest states are too close to rank with confidence.", "The gap depends on the order: in r²SCAN and on the same k-points, another state, with opposed spins and no net moment, has a gap of 0.44 eV."]}, "run_times": {"this_property": ["HSE06 single point with band energies, 2 runs (12 atoms, 45 k-points, bands at 11 k-points, spin-polarised): 7.4 to 7.7 min each on 16 vCPUs (Intel Xeon).", "PBEsol+U single point, 6 runs (12 atoms, 3×3×3 k-mesh, spin-polarised): 9 to 24 s each on 4 vCPUs (Intel Xeon), summing to 91 s.", "PBEsol+U search for the lowest filling of the orbitals (12 atoms, 3×3×3 k-mesh, spin-polarised, light settings): 63 s on 4 vCPUs (Intel Xeon).", "r²SCAN single point with independent-particle optics, 2 runs (12 atoms, 720 k-points, spin-polarised): 2.9 min (1 k-point for the optics, 44 empty bands) and 6.2 min (65 empty bands, k·p interpolation between the k-points) on 16 vCPUs.", "Together these used 6.6 vCPU-hours."]}}